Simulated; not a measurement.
{"formula": "AgMgAlCl6", "space_group": "P-31c", "property": "spin–orbit splittings at the band edges", "method": {"name": "r²SCAN with spin–orbit coupling", "program": "dft", "known_error": "In our tests on 11 semiconductors with no atom heavier than tellurium, r²SCAN's split-off energies were typically 5% under the measured ones (in Carrier and Wei, arXiv:cond-mat/0403409), while its gaps are usually too narrow, and its spin splittings have had only one test against measurement (Sakano et al., arXiv:1205.3005)."}, "notes": ["The bands, and so the gap, were made self-consistent with spin–orbit coupling, with no atom moved.", "The crystal has an inversion, which with time reversal keeps every level twofold, so no band's spins are split.", "The remaining notes are on the crystal's structure and ground state.", "r²SCAN puts Cu's and Ag's filled d levels too high, so such a compound's gap is typically 1 to 2 eV too narrow, and can close."], "values": {"r²SCAN_gap_without_the_coupling_eV": 3.72, "r²SCAN_gap_with_the_coupling_eV": 3.7, "valence_top_at": "M", "conduction_bottom_at": "Γ", "valence_spin_splitting_meV": 0, "valence_spin_splitting_coefficient_α_eV_Å": 0, "conduction_spin_splitting_meV": 0, "conduction_spin_splitting_coefficient_α_eV_Å": 0}, "structure": {"cell": {"a": 6.235, "c": 11.877}, "sites": [["Ag", "2b", 0, 0, 0], ["Mg", "2c", "1/3", "2/3", 0.25], ["Al", "2d", "2/3", "1/3", 0.25], ["Cl", "12i", 0.0191, 0.37, 0.6363]], "relaxed_in": "r²SCAN", "starting_structure": "a calculated one from the Alexandria database"}, "ground_state": {"method": "r²SCAN", "program": "dft", "energy_above_hull_meV_per_atom": 29, "magnetic_order": "none"}, "notes_on_the_results": {"notes": ["Without the coupling, neither edge is a threefold level that lies clear of the other bands, so no split-off energy is given."]}, "run_times": {"this_property": ["r²SCAN+SOC single point with band energies (18 atoms, 32 k-points, with a search for the band edges over many further k-points): 27 s on 16 vCPUs (Intel Xeon)."]}}